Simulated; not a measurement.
{"series": "Hf0.5Zr0.5O2 with 2n Ga on cation sites and n anion vacancies, in a cell of 32 formula units, as a (111) film at 0% strain", "what_changes": "the number n", "about": "These values are gathered from the members' own records, and the series may have further members that aren't given here. A pair of members is compared in the methods that have both. The methods disagree on it if two put it in opposite orders, each by more than any stated margin, and it's otherwise too close to tell if one is within that margin. Signs are counted likewise. A percentage is null where the mean size is within the margin. Agreement between methods doesn't show that they're right.", "quantities": [{"quantity": "the monoclinic (P2₁/c) phase's energy over that of the polar phase in the film's named orientation, in meV per formula unit"}, {"quantity": "the tetragonal (P4₂/nmc) phase's energy over that of the polar phase in the film's named orientation, in meV per formula unit"}, {"quantity": "the best-oriented polar phase's energy over that of the polar phase in the film's named orientation, in meV per formula unit"}, {"quantity": "the polar phase's gap, in eV", "methods_and_checks": ["DFT, from structures that the learned potential PET-MAD proposed. Each semilocal functional has its own relaxations, and any other method is a single point on those of r²SCAN+rVV10. A film is a bulk cell, strained from its own composition's stress-free polar phase. The gap counts a defect's level. The nearest checks against measurements follow. The HSE06 gap, against a film of Hf0.5Zr0.5O2: 6% too high on 1 value (mark 10%). This met our marks."], "agreement": {"margin": 0.03, "all methods": {"on_each_pair's_order": {"agree": 3, "disagree": 0}}, "r²SCAN against r²SCAN+rVV10": {"on_each_pair's_order": {"agree": 3, "disagree": 0}, "mean_difference": 0.0167, "mean_absolute_difference_as_percent_of_the_mean_size": 0.4}, "PBEsol against r²SCAN+rVV10": {"on_each_pair's_order": {"agree": 3, "disagree": 0}, "mean_difference": -0.503, "mean_absolute_difference_as_percent_of_the_mean_size": 11.7}, "LDA against r²SCAN+rVV10": {"on_each_pair's_order": {"agree": 3, "disagree": 0}, "mean_difference": -0.483, "mean_absolute_difference_as_percent_of_the_mean_size": 11.3}, "HSE06 against r²SCAN+rVV10": {"on_each_pair's_order": {"agree": 3, "disagree": 0}, "mean_difference": 1.14, "mean_absolute_difference_as_percent_of_the_mean_size": 26.5}}}, {"quantity": "the barrier to uniform reversal by the tetragonal structure, in meV per formula unit"}, {"quantity": "the barrier to uniform reversal across the cation planes, in meV per formula unit"}, {"quantity": "the barrier on the lowest free path found, in meV per formula unit"}, {"quantity": "the polarisation that reverses by the tetragonal structure, in μC/cm²", "methods_and_checks": ["DFT, from structures that the learned potential PET-MAD proposed. Each semilocal functional has its own relaxations, and any other method is a single point on those of r²SCAN+rVV10. A film is a bulk cell, strained from its own composition's stress-free polar phase. The nearest checks against measurements follow, for r²SCAN+rVV10. The polarisation by the tetragonal route, against spontaneous ones inferred from Y-doped HfO2 films: 12% off on 3 values (mark 20%). This met our marks. That polarisation, against √3 times the remanent one of (111) HfO2 films with Ce, Y or Zr: 2.1 times as large on 5 values (mark 20%); the changes are 46% off; 2 of 2 go the right way. This missed our marks. A remanent value counts only the part of a film that is polar and switches."], "agreement": {"margin": 0.3, "all methods": {"on_each_pair's_order": {"agree": 1, "disagree": 0}}, "r²SCAN against r²SCAN+rVV10": {"on_each_pair's_order": {"agree": 1, "disagree": 0}, "mean_difference": -2.1, "mean_absolute_difference_as_percent_of_the_mean_size": 4.3}, "PBEsol against r²SCAN+rVV10": {"on_each_pair's_order": {"agree": 1, "disagree": 0}, "mean_difference": 0.85, "mean_absolute_difference_as_percent_of_the_mean_size": 1.7}, "LDA against r²SCAN+rVV10": {"on_each_pair's_order": {"agree": 1, "disagree": 0}, "mean_difference": 3.05, "mean_absolute_difference_as_percent_of_the_mean_size": 6.2}}}, {"quantity": "the polarisation that reverses across the cation planes, in μC/cm²", "methods_and_checks": ["DFT, from structures that the learned potential PET-MAD proposed. Each semilocal functional has its own relaxations, and any other method is a single point on those of r²SCAN+rVV10. A film is a bulk cell, strained from its own composition's stress-free polar phase. The nearest checks against measurements follow, for r²SCAN+rVV10. The polarisation by the tetragonal route, against spontaneous ones inferred from Y-doped HfO2 films: 12% off on 3 values (mark 20%). This met our marks. That polarisation, against √3 times the remanent one of (111) HfO2 films with Ce, Y or Zr: 2.1 times as large on 5 values (mark 20%); the changes are 46% off; 2 of 2 go the right way. This missed our marks. A remanent value counts only the part of a film that is polar and switches."], "agreement": {"margin": 0.3, "all methods": {"on_each_pair's_order": {"agree": 3, "disagree": 0}}, "r²SCAN against r²SCAN+rVV10": {"on_each_pair's_order": {"agree": 3, "disagree": 0}, "mean_difference": 1.17, "mean_absolute_difference_as_percent_of_the_mean_size": 1.6}, "PBEsol against r²SCAN+rVV10": {"on_each_pair's_order": {"agree": 3, "disagree": 0}, "mean_difference": -0.633, "mean_absolute_difference_as_percent_of_the_mean_size": 0.9}, "LDA against r²SCAN+rVV10": {"on_each_pair's_order": {"agree": 3, "disagree": 0}, "mean_difference": -0.667, "mean_absolute_difference_as_percent_of_the_mean_size": 0.9}}}]}